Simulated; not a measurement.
{"material": "amorphous La₀.₅Tb₀.₅O₁.₀₉N₀.₂₇ on Si", "family": "amorphous insulators on silicon, germanium and other cubic channels", "design": {"channel": "Si", "host": "Tb", "guest": "La", "share": 0.5, "nitrogen": 0.2}, "what": "one cell of amorphous La₀.₅Tb₀.₅O₁.₀₉N₀.₂₇", "formula": "La20Tb20N10O45", "method": "Quenched from the melt with the learned potential PET-MAD, which also gave the vibrations, and relaxed with its cell in r²SCAN (our DFT code). The gap with vibrations is from one snapshot, so its difference from the gap at rest is noisy. A gap is at Γ. It passes over one filled level for every 20 anions, and up to as many empty ones that are spread over fewer than ten atoms. The optical permittivity is from r²SCAN in VASP.", "check_against_measurements": {"summary": "This method failed its check, against internal photoemission from one group on 12 channels and photoemission from seven groups on silicon. Between channels, a change in the insulator's conduction edge over the channel's valence edge was 0.68 eV off (root mean square), where 0.5 was allowed and predicting no change gives 0.70. A change of insulator was 0.69 eV off for electrons, against 0.64, and 0.87 for holes, against 0.92. Without silica, both were about twice as far off as predicting no change. Against internal photoemission, the conduction edges of insulators other than silica lay 0.5 eV too low on silicon, on average, and 0.5 eV too high on germanium. Barriers for holes were 0.7 eV too high on average, and Al₂O₃'s and HfO₂'s on silicon 0.9 to 2.3 eV too high. Nine of the alloy channels weren't compared, SiGe among them. The channel's gap, which the barrier for electrons subtracts, is unchecked, as are the density, the permittivity and the bonds.", "properties": {}}, "known_limit": "Where our DFT code holds a lanthanide's 4f shell in the core, it uses pslibrary's PAW files with an added f projector. That projector was set by agreement with VASP, so a repeat in VASP isn't wholly independent.", "caveats": ["The learned potential treated Tb as Y. DFT has Tb with its 4f shell in the core, so the edges leave out any 4f levels.", "By our own rule, a cell is partly crystallised if its cations' strongest Bragg peak is over half a perfect crystal's. Glassy ones have 0.15 to 0.4 of it, and some lie between.", "The hybrid's gaps of these glasses can miss those of real films by about 2 eV either way. Silica's is 9.9 eV against a measured 8.9 (Afanas'ev and Stesmans, 2000)."], "quench_ps": 13.8, "partly_crystallised": false, "density_g_cm3": 6.893, "optical_permittivity_zz": 4.64, "gap_ev": {"r2scan": 2.333, "hse06": 3.06, "dielectric_dependent_pbe0": 3.536, "dielectric_dependent_pbe0_with_vibrations": 3.26}, "cations": {"La": {"anions_around": 6.0, "median_bond_angstrom": 2.484}, "Tb": {"anions_around": 5.9, "median_bond_angstrom": 2.306}}, "largest_force_left_ev_angstrom": 0.038, "structure_from_learned_potential": {"lattice_angstrom": [[11.854, 0.0, 0.0], [0.0, 11.854, 0.0], [0.0, 0.0, 11.854]], "sites_fractional": [["Tb", 0.4534, 0.1341, 0.2409], ["La", 0.6902, 0.6228, 0.2132], ["O", 0.5702, 0.7667, 0.2782], ["La", 0.2394, 0.8044, 0.9283], ["O", 0.5578, 0.7322, 0.7317], ["N", 0.5586, 0.2205, 0.1123], ["O", 0.8852, 0.834, 0.8753], ["La", 0.1744, 0.6429, 0.6661], ["O", 0.2066, 0.243, 0.5463], ["Tb", 0.7352, 0.0981, 0.7079], ["N", 0.9006, 0.1251, 0.8005], ["O", 0.6097, 0.6944, 0.0263], ["La", 0.471, 0.3857, 0.0612], ["Tb", 0.9935, 0.953, 0.7846], ["O", 0.935, 0.312, 0.2018], ["O", 0.4387, 0.8416, 0.9326], ["O", 0.144, 0.409, 0.347], ["N", 0.7347, 0.2854, 0.6476], ["O", 0.5653, 0.4852, 0.8833], ["Tb", 0.4831, 0.6572, 0.885], ["La", 0.2454, 0.5948, 0.1358], ["O", 0.3226, 0.591, 0.9455], ["Tb", 0.2085, 0.1322, 0.9465], ["O", 0.324, 0.7659, 0.7317], ["La", 0.8867, 0.4484, 0.7213], ["O", 0.3572, 0.3714, 0.7568], ["Tb", 0.9407, 0.2309, 0.9478], ["O", 0.6332, 0.943, 0.1112], ["O", 0.9567, 0.551, 0.2982], ["Tb", 0.4882, 0.0621, 0.5232], ["La", 0.9905, 0.8605, 0.4919], ["Tb", 0.7607, 0.8349, 0.0117], ["Tb", 0.976, 0.6737, 0.8957], ["Tb", 0.1751, 0.1056, 0.4245], ["N", 0.2998, 0.2815, 0.0179], ["O", 0.3803, 0.0337, 0.6992], ["O", 0.2859, 0.2022, 0.3089], ["La", 0.272, 0.8562, 0.3189], ["O", 0.519, 0.4648, 0.5445], ["O", 0.1778, 0.9728, 0.8524], ["O", 0.7775, 0.4205, 0.3812], ["La", 0.3245, 0.3773, 0.4403], ["La", 0.552, 0.3417, 0.7426], ["Tb", 0.7297, 0.5313, 0.9585], ["N", 0.1384, 0.2378, 0.8082], ["O", 0.8728, 0.9237, 0.6395], ["N", 0.8477, 0.6513, 0.069], ["La", 0.5144, 0.6456, 0.5562], ["O", 0.2726, 0.5518, 0.5067], ["O", 0.1155, 0.451, 0.0727], ["O", 0.0583, 0.5334, 0.7915], ["O", 0.9802, 0.3897, 0.5656], ["O", 0.878, 0.4094, 0.9358], ["Tb", 0.8397, 0.6059, 0.4471], ["Tb", 0.944, 0.4777, 0.1222], ["Tb", 0.5075, 0.918, 0.776], ["N", 0.5941, 0.1315, 0.3726], ["O", 0.078, 0.1601, 0.0682], ["O", 0.0952, 0.0184, 0.6027], ["O", 0.1775, 0.7899, 0.5184], ["O", 0.4583, 0.2357, 0.5754], ["La", 0.6517, 0.0975, 0.9884], ["Tb", 0.1986, 0.3111, 0.1742], ["La", 0.2106, 0.4168, 0.8825], ["La", 0.7248, 0.2869, 0.2065], ["Tb", 0.9657, 0.3527, 0.3821], ["O", 0.675, 0.9289, 0.8573], ["O", 0.1555, 0.7001, 0.2825], ["O", 0.3208, 0.9873, 0.4736], ["O", 0.0968, 0.7079, 0.0319], ["N", 0.8595, 0.9219, 0.1624], ["O", 0.086, 0.7775, 0.7741], ["O", 0.3486, 0.4331, 0.2183], ["O", 0.6989, 0.6505, 0.5577], ["La", 0.707, 0.9179, 0.3004], ["La", 0.7528, 0.784, 0.7083], ["La", 0.9734, 0.7631, 0.1996], ["Tb", 0.2461, 0.916, 0.644], ["N", 0.6747, 0.4544, 0.1252], ["O", 0.998, 0.1706, 0.4044], ["O", 0.6112, 0.965, 0.6213], ["O", 0.9905, 0.6488, 0.5399], ["N", 0.8416, 0.7747, 0.3652], ["O", 0.813, 0.6107, 0.8014], ["La", 0.0172, 0.2039, 0.6408], ["La", 0.9606, 0.0861, 0.207], ["O", 0.8157, 0.1673, 0.0684], ["La", 0.642, 0.3157, 0.4806], ["Tb", 0.1156, 0.5839, 0.4089], ["Tb", 0.3054, 0.2102, 0.6922], ["Tb", 0.486, 0.8343, 0.1169], ["O", 0.5909, 0.1597, 0.811], ["O", 0.0998, 0.9561, 0.32], ["O", 0.3151, 0.7703, 0.1297], ["O", 0.3984, 0.9673, 0.2143]]}, "structure_after_r2scan": {"lattice_angstrom": [[11.872, 0.198, -0.063], [0.198, 11.866, -0.039], [-0.063, -0.039, 11.662]], "sites_fractional": [["Tb", 0.4852, 0.1007, 0.2208], ["La", 0.7074, 0.5891, 0.229], ["O", 0.5753, 0.7214, 0.3007], ["La", 0.2323, 0.8109, 0.9534], ["O", 0.5396, 0.7315, 0.7163], ["N", 0.5737, 0.2118, 0.0993], ["O", 0.8652, 0.8325, 0.8789], ["La", 0.1867, 0.66, 0.6708], ["O", 0.1897, 0.2549, 0.5352], ["Tb", 0.7323, 0.1057, 0.6877], ["N", 0.8886, 0.1345, 0.8], ["O", 0.6024, 0.6869, 0.0296], ["La", 0.4792, 0.3771, 0.0521], ["Tb", 0.9695, 0.9577, 0.7968], ["O", 0.9457, 0.3153, 0.177], ["O", 0.4306, 0.8377, 0.9558], ["O", 0.1465, 0.4017, 0.3305], ["N", 0.7514, 0.282, 0.6181], ["O", 0.5615, 0.487, 0.8719], ["Tb", 0.4748, 0.661, 0.8817], ["La", 0.2473, 0.5897, 0.1481], ["O", 0.321, 0.5947, 0.9542], ["Tb", 0.227, 0.1316, 0.9224], ["O", 0.3174, 0.7876, 0.7609], ["La", 0.9026, 0.457, 0.7154], ["O", 0.3593, 0.3701, 0.7376], ["Tb", 0.9568, 0.2364, 0.9464], ["O", 0.5968, 0.9526, 0.1304], ["O", 0.9499, 0.5553, 0.2894], ["Tb", 0.4874, 0.0492, 0.4879], ["La", 0.9882, 0.8659, 0.5044], ["Tb", 0.7467, 0.8241, 0.0205], ["Tb", 0.9729, 0.6785, 0.8917], ["Tb", 0.1824, 0.1171, 0.412], ["N", 0.3085, 0.2833, 0.0045], ["O", 0.3446, 0.054, 0.7785], ["O", 0.3089, 0.1858, 0.297], ["La", 0.2655, 0.8432, 0.351], ["O", 0.5207, 0.4615, 0.5126], ["O", 0.1435, 0.9707, 0.8783], ["O", 0.774, 0.4231, 0.3551], ["La", 0.3414, 0.3794, 0.4226], ["La", 0.5517, 0.353, 0.7224], ["Tb", 0.727, 0.5331, 0.9518], ["N", 0.1269, 0.2453, 0.8038], ["O", 0.8474, 0.9314, 0.6419], ["N", 0.8427, 0.6512, 0.0662], ["La", 0.5227, 0.6478, 0.5195], ["O", 0.2784, 0.5555, 0.5009], ["O", 0.1317, 0.449, 0.0663], ["O", 0.0657, 0.5409, 0.7849], ["O", 0.972, 0.4484, 0.5277], ["O", 0.8878, 0.4159, 0.9297], ["Tb", 0.8546, 0.6092, 0.4577], ["Tb", 0.9579, 0.483, 0.1063], ["Tb", 0.4828, 0.9147, 0.7819], ["N", 0.6171, 0.1223, 0.3575], ["O", 0.0991, 0.1545, 0.0684], ["O", 0.0643, 0.0222, 0.6272], ["O", 0.1918, 0.8121, 0.5393], ["O", 0.4622, 0.2284, 0.5542], ["La", 0.6683, 0.0912, 0.9729], ["Tb", 0.2063, 0.2958, 0.1611], ["La", 0.2185, 0.4194, 0.8751], ["La", 0.7372, 0.2779, 0.1905], ["Tb", 0.964, 0.3521, 0.3638], ["O", 0.6495, 0.9145, 0.8639], ["O", 0.1515, 0.69, 0.3004], ["O", 0.3031, 0.0321, 0.5342], ["O", 0.092, 0.6978, 0.0404], ["N", 0.8447, 0.9177, 0.1649], ["O", 0.0765, 0.7856, 0.7745], ["O", 0.3625, 0.4302, 0.2208], ["O", 0.7028, 0.6463, 0.5546], ["La", 0.7077, 0.9132, 0.3142], ["La", 0.7331, 0.7893, 0.7074], ["La", 0.9708, 0.7578, 0.2089], ["Tb", 0.2234, 0.9376, 0.6815], ["N", 0.6773, 0.443, 0.1119], ["O", 0.9959, 0.1698, 0.3849], ["O", 0.5847, 0.9647, 0.6216], ["O", 0.0037, 0.6718, 0.5485], ["N", 0.8524, 0.7822, 0.3796], ["O", 0.8148, 0.61, 0.7917], ["La", 0.0069, 0.2054, 0.6417], ["La", 0.9689, 0.075, 0.1967], ["O", 0.8324, 0.1562, 0.058], ["La", 0.6497, 0.3083, 0.4579], ["Tb", 0.1106, 0.5623, 0.4217], ["Tb", 0.3111, 0.2078, 0.6663], ["Tb", 0.4888, 0.8082, 0.1428], ["O", 0.6042, 0.1804, 0.8039], ["O", 0.1042, 0.9545, 0.323], ["O", 0.3093, 0.7816, 0.1575], ["O", 0.4393, 0.9401, 0.3242]]}, "run_times": ["r²SCAN and HSE06 on the channel's crystal in our DFT code (8 atoms): 26 s on 16 vCPUs (Intel Xeon).", "melt, quench and vibrations of the glass with PET-MAD, 6 runs (95 atoms): 1,534 to 2,235 s each on 4 vCPUs (AMD EPYC).", "r²SCAN relaxation of the glass in our DFT code, 6 runs (95 atoms): 331 to 864 s each on 16 vCPUs (AMD EPYC, Intel Xeon).", "levels of the glass in our DFT code, once with HSE06 and twice with dielectric-dependent PBE0, 6 runs (95 atoms): 306 to 1,058 s each on 16 vCPUs (AMD EPYC, Intel Xeon).", "melt and quench of the insulator on the channel with PET-MAD, 10 runs (211 atoms): 550 to 1,166 s each on 16 vCPUs (AMD EPYC, Intel Xeon).", "r²SCAN relaxation of the stack in our DFT code, 10 runs (211 atoms): 179 to 381 s each on 16 vCPUs (AMD EPYC)."]}